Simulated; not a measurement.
{"formula": "AuIn4S3", "space_group": "Pmmn", "property": "surface energy and work function", "of": {"face": "(1 0 0)", "termination": "AuIn4S3, with AuIn4S3 at 2.77 Å beneath it as cut"}, "method": {"name": "r²SCAN+rVV10 on a slab", "program": "dft", "known_error": "In our r²SCAN tests, work functions were 0.2 eV too low on average and up to 0.7 (37 faces of 16 crystals), and five elements' mean surface energies within 21% of measurement; compounds' are untested."}, "notes": ["The surface stress is rough: in our test on one face of a metal, it went from 0.8 to 1.9 N/m with the mesh and the thickness.", "The cut breaks 8.6 In–S (2.79 to 2.80 Å) and 2.9 Au–In (2.77 Å) bonds per nm², for the two new faces together.", "The slab is bare and stoichiometric. A learned potential (PET-OMat) chose its cut and starting positions, from which r²SCAN+rVV10 relaxed it, with its middle held. A reconstruction may have been missed, and no other thickness was tried.", "The values leave out spin–orbit coupling."], "values": {"surface_energy_J_per_m2": 0.49, "work_function_eV": 4.25, "tensile_surface_stress_averaged_over_directions_N_per_m": 0.5, "outer_atoms_move_out_from_slab_middle_A": {"Au": -0.02, "In": -0.08, "S": 0.11}}, "structure": {"origin_choice": 2, "cell": {"a": 5.536, "b": 7.83, "c": 8.949}, "sites": [["Au", "2a", 0.25, 0.25, 0.096], ["In", "2a", 0.25, 0.25, 0.7995], ["In", "2b", 0.25, 0.75, 0.9258], ["In", "4e", 0.25, 0.0537, 0.3513], ["S", "2b", 0.25, 0.75, 0.2447], ["S", "4e", 0.25, 0.5127, 0.6306]], "relaxed_in": "r²SCAN+rVV10", "starting_structure": "a calculated one from the Alexandria database", "slab": {"atoms": 32, "thickness_A": 11.1, "surface_cell": {"a": 7.83, "b": 8.95, "gamma": 90.0}}}, "ground_state": {"method": "r²SCAN+rVV10", "program": "dft", "energy_above_hull_meV_per_atom": 122, "magnetic_order": "none"}, "notes_on_the_results": {"notes": ["The remaining notes are on the crystal's structure and ground state.", "The crystal's relaxation began in space group Pmn2_1 with 16 atoms in the primitive cell, and ended within 0.03 Å of the higher symmetry of space group Pmmn."]}, "run_times": {"this_property": ["The learned potential PET-OMat, first guess at the structure, which DFT may not use (16 atoms): 10 s on 4 vCPUs (AMD EPYC).", "The learned potential PET-OMat, screening and relaxations of candidate slabs, 3 runs (at most 112 atoms): from 82 s (1 face) to 7.5 min (12 faces) on 16 vCPUs (AMD EPYC), summing to 11 min.", "r²SCAN+rVV10 relaxation in a fixed cell, 5 runs (cell with vacuum): from 39 s (32 atoms, 25 k-points, 5 steps) to 8.8 min (64 atoms, 20 k-points, 10 steps) on 16 vCPUs (Intel Xeon), summing to 13 min.", "r²SCAN+rVV10 single point, 9 runs: from 28 s (16 atoms, 630 k-points) to 2.8 min (64 atoms, 35 k-points, cell with vacuum) on 16 vCPUs (Intel Xeon), summing to 10 min.", "Together these used 9.0 vCPU-hours.", "These runs were for 5 cuts of its faces together."]}}